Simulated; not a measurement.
{"formula": "Bi4Ge3O12", "space_group": "I-43d", "property": "pair of antisites", "of": {"defect": "Bi and Ge on each other's sites", "charge": 0}, "method": {"name": "r²SCAN supercell, relaxed in a fixed cell", "program": "dft", "known_error": "It wasn't checked against measurement; in seven tests a larger cell changed it by up to 0.34 eV, and may change it by more where the two atoms aren't neighbours or leave their sites."}, "notes": ["Two nearby atoms of unlike elements, from among Bi and Ge, were exchanged in a supercell of 76 atoms that repeats every 10.5 Å, and all atoms were relaxed in the fixed cell.", "Only the neutral defect was calculated, though in a crystal with a gap a charged one may cost less.", "The values leave out spin–orbit coupling.", "The remaining notes are on the crystal's structure and ground state.", "With spin–orbit coupling a gap in r²SCAN is usually too narrow, so it needn't be nearer the real one than the gap without."], "caution": "The crystal's structure or ground state is in some doubt; see the notes after the results.", "structure": {"cell": {"a": 10.543}, "sites": [["Bi", "16c", 0.0865, 0.0865, 0.0865], ["Ge", "12a", 0.375, 0, 0.25], ["O", "48e", 0.0383, 0.1237, 0.6804]], "relaxed_in": "r²SCAN", "starting_structure": "a measured one from the Crystallography Open Database"}, "values": {"energy_to_exchange_two_nearby_atoms_eV": 2.6}, "ground_state": {"method": "r²SCAN", "program": "dft", "energy_above_hull_meV_per_atom": 0, "magnetic_order": "none"}, "notes_on_the_results": {"notes": ["The cheapest pair is Bi–Ge (3.69 Å), whose exchange takes 2.60 eV.", "The mean distance to the atoms that were nearest to each site goes from 2.18 to 1.79 Å with Ge on Bi's site (3 O) and from 1.75 to 2.17 Å with Bi on Ge's site (4 O, which end at 2.06 to 2.29 Å). The distances that shorten by 0.4 Å or more, to under 3.6 Å, are 1 Ge–O from 2.61 to 1.69 Å, 1 Ge–O from 2.18 to 1.77 Å, 1 Bi–O from 2.61 to 2.18 Å, 1 Bi–O from 3.62 to 3.21 Å, 1 Bi–O from 4.67 to 3.58 Å, 1 Ge–O from 5.08 to 3.21 Å and 6 more, which may include new bonds. Besides, 1 Bi and 1 O move by 0.6 to 2.1 Å.", "The crystal's gap in r²SCAN is 4.18 eV, and the swap leaves 2.0 empty states in it, about 3.7 eV above the valence band. Further empty levels lie down to about 0.1 eV under the conduction band, and its filled levels lie up to about 0.3 eV above the valence band.", "A learned potential (PET-OMat) gave DFT its first guesses, and found no other low minimum by pushing the atoms around this pair, leaving aside any in which it goes back. Also relaxed: Bi–Ge (3.61 Å), 0.82 eV higher.", "The remaining notes are on the crystal's structure and ground state.", "The ground state's band edges weren't searched for again with spin–orbit coupling, so its gap with that may be too wide.", "Without spin–orbit coupling, a wide gap in r²SCAN of an oxide of Bi is typically within about 10% of the measured edge of absorption."]}, "run_times": {"this_property": ["The learned potential PET-OMat, relaxations of a supercell with an antisite pair (76 atoms, 2 defect positions): 2.9 min on 16 vCPUs (AMD EPYC).", "r²SCAN relaxation in a fixed cell, 3 runs (76 atoms, 4 k-points): from 30 s (7 steps) to 47 s (9 steps) on 16 vCPUs (AMD EPYC), summing to 1.8 min.", "r²SCAN single point, 5 runs (76 atoms): from 27 s (4 k-points, spin-polarised) to 77 s (3×3×3 k-mesh) on 16 vCPUs (AMD EPYC), summing to 3.2 min.", "r²SCAN single point, 2 runs (38 atoms): 14 s (2×2×2 k-mesh) and 25 s (54 k-points) on 4 vCPUs.", "Together these used 2.2 vCPU-hours.", "Its runs, timed or not, include those on the perfect crystal."]}}